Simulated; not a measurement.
{"formula": "V2MoRh9", "space_group": "R3m", "property": "plasma frequency and Fermi velocity", "method": {"name": "r²SCAN", "program": "The DFT code and BoltzTraP2 26.3.1", "known_error": "In our tests on 28 metals, its plasma frequencies missed the measured ones by 13% in the median and were mostly too high, most of all in the magnets Fe and FeSn, at 1.7 and 2.6 times the measured."}, "notes": ["BoltzTraP2 interpolated the bands from 396 irreducible k-points. The sums over the Fermi surface are at 300 K, without spin–orbit coupling. The plasma frequency is Drude's, unscreened. All electrons are taken to have one mean free path λ, which isn't calculated. Correlations that make electrons heavier are left out."], "values": {"plasma_frequency_eV": 4.35, "rms_fermi_velocity_1e5_m_per_s": 4.11, "resistivity_times_mean_free_path_1e-16_ohm_m2": 11.7, "lowest_plasma_frequency_eV": 3.66, "highest_plasma_frequency_eV": 4.66, "resistivity_times_mean_free_path_along_best_axis_1e-16_ohm_m2": 10.9, "resistivity_times_mean_free_path_along_worst_axis_1e-16_ohm_m2": 13.7}, "structure": {"cell": {"a": 5.393, "c": 19.494}, "sites": [["V", "3a", 0, 0, 0], ["V", "3a", 0, 0, 0.2176], ["Mo", "3a", 0, 0, 0.4374], ["Rh", "9b", 0.1668, 0.8332, 0.3283], ["Rh", "9b", 0.1672, 0.8328, 0.5514], ["Rh", "9b", 0.1669, 0.8331, 0.7732]], "relaxed_in": "r²SCAN", "starting_structure": "a calculated one, made by putting other elements into a structure from the Materials Project or the Crystallography Open Database and relaxing it with the learned potential PET-OMat"}, "ground_state": {"method": "r²SCAN", "program": "dft", "energy_above_hull_meV_per_atom": 6, "magnetic_order": "none"}, "notes_on_the_results": {"notes": ["The plasma frequency is 4.66 eV in the ab plane and 3.66 along c, with a root mean square of 4.35. On their own k-mesh, these sums have 0.59 states per eV and atom at the Fermi level.", "The resistivity times λ is 10.9 × 10⁻¹⁶ Ω m² in the ab plane and 13.7 along c, with a harmonic mean of 11.7."]}, "run_times": {"this_property": ["r²SCAN single point with band energies (12 atoms, 320 k-points, bands at 58 k-points): 29 s on 4 vCPUs (AMD EPYC).", "r²SCAN single point with band energies, 4 runs (12 atoms, 320 k-points): from 17 s (bands at 165 k-points) to 31 s (bands at 320 k-points) on 16 vCPUs (AMD EPYC), summing to 98 s.", "BoltzTraP2, band interpolation and Boltzmann transport, 3 runs (12 atoms): from 6 s (11 bands, 58 irreducible k-points) to 8 s (11 bands, 396 irreducible k-points) on 4 vCPUs (AMD EPYC), summing to 20 s.", "Together these used 29 vCPU-minutes."]}}